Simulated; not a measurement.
{"material": "NbIr on AlGaAs₂(001)", "family": "metallic compounds on III–V and II–VI semiconductors", "design": {"semiconductor": "AlGaAs2", "face": "(001)", "contact": "NbIr"}, "name": "NbIr on AlGaAs₂(001)", "semiconductor": "AlGaAs2", "semiconductor_face": "(001)", "contact": "NbIr", "contact_structure": "relaxed from COD 2310164", "contact_space_group": "P4/mmm", "spin": "none, so any magnetic order is left out", "terminating_element": null, "segregated_element": null, "method": "Periodic cells of alternating semiconductor and contact, each with two interfaces and its own orientation of the contact, which takes the strain. The learned potential PET-MAD chose each cell's endings and arrangement. Our DFT code then relaxed all but the semiconductor's middle in r²SCAN (PAW, 480 eV). A barrier joins r²SCAN's Fermi level to the bulk's HSE06 band edges through the electrostatic potential in that middle, with spin–orbit coupling in the valence edge. It and the interface energy are means of the cell's two interfaces. The interface energy is against the bulk semiconductor and the strained contact, whose strain energy is the learned potential's, at the chemical potentials given, which are in the middle of any range that is left free, and against the pure element for any added atoms. That with no reservoir has each cell at the potentials that favour it least, of those that the two crystals allow with the difference between the two mixed elements held as given. A relaxation has settled once its forces are under 0.12 eV/Å and the next step promises under 0.03 eV, or once they are under 0.35 eV/Å and two steps have gained under 0.03 eV.", "check_against_measurements": {"summary": "This method failed its comparison with measurements on such contacts. Against 47 published barriers of cleanly laid contacts on III–V crystals, nearly all pure metals and two on an antimony-covered face, it was 0.30 eV off (root mean square), and 0.19 eV too low on average. The difference between two contacts on one crystal was 0.22 eV off, which is worse than the 0.17 eV of predicting none, though the difference between two semiconductors under one metal did beat that. These compounds, the ordered alloys and interface energies are unchecked. So these values are this method's, and aren't known to be a real contact's.", "properties": {}}, "notes": ["arsenic's chemical potential is against its layers as r²SCAN relaxed them, which lie much further apart than in grey arsenic", "every interface is clean and at 0 K; the search lets the outer 3 to 4 Å of each crystal mix, which for a reactive metal can take up most or all of the contact, as that may be only 11 Å thick", "the search is short and can miss the lowest arrangement, and the barriers have no image lowering or band bending", "the k-mesh is shifted to leave out the zone's centre, so states at a band's very edge aren't sampled; a negative barrier means that the Fermi level lies in the band, and its size is rough", "VASP supplied the band edges' small steps from the k-mesh to the true extrema, and the spin–orbit shift", "the two mixed elements' chemical potentials differ as the energies of formation of AlAs and GaAs do, or as nearly as the contact allows", "AlGaAs₂ is an ordered crystal, which stands for the alloy with equal parts", "a parent compound's calculated gap is 0.2 to 0.4 eV too narrow, so this crystal's is probably narrower than the real alloy's"], "caution": "Some of these results are doubtful; see the notes after them.", "electron_barrier_eV": 0.79, "hole_barrier_eV": 0.95, "hse06_band_gap_eV": 1.74, "interface_energy_J_per_m2": 1.04, "interface_energy_with_no_reservoir_J_per_m2": 1.53, "values_are": "means over the cells", "cells_without_a_result": 0, "barrier_standard_error_eV": 0.16, "barrier_standard_error_is": "from these cells' scatter", "chemical_potentials_against_the_elements_eV": {"Al": -0.79, "Ga": -0.45, "As": -0.45, "Nb": -0.59, "Ir": -0.59}, "cells": [{"contact_face": "(001)", "contact_strains_percent": [-0.8, -0.8], "area_angstrom2": 64.5, "formula": "Al16As36Ga16Ir24Nb32", "electron_barrier_eV": 0.53, "hole_barrier_eV": 1.21, "interface_energy_J_per_m2": 0.87, "k_mesh": [4, 4, 1], "largest_force_eV_per_angstrom": 0.024, "relaxation_settled": true, "thickest_mixed_layer_angstrom": 0.0, "contact_atoms": 56, "contact_atoms_over_3.6_angstrom_from_the_semiconductors": 40, "structure_from_the_learned_potential": {"lattice_angstrom": [[8.029, 0.0, 0.0], [0.0, 8.029, 0.0], [2.009, -2.028, 38.097]], "species": ["Ir", "Ir", "Ir", "Ir", "Ir", "Ir", "Ir", "Ir", "Nb", "Nb", "Nb", "Nb", "Nb", "Nb", "Nb", "Nb", "As", "As", "As", "As", "Al", "Al", "Al", "Al", "As", "As", "As", "As", "Ga", "Ga", "Ga", "Ga", "As", "As", "As", "As", "Al", "Al", "Al", "Al", "As", "As", "As", "As", "Ga", "Ga", "Ga", "Ga", "As", "As", "As", "As", "Al", "Al", "Al", "Al", "As", "As", "As", "As", "Ga", "Ga", "Ga", "Ga", "As", "As", "As", "As", "Al", "Al", "Al", "Al", "As", "As", "As", "As", "Ga", "Ga", "Ga", "Ga", "As", "As", "As", "As", "Nb", "Nb", "Nb", "Nb", "Nb", "Nb", "Nb", "Nb", "Ir", "Ir", "Ir", "Ir", "Ir", "Ir", "Ir", "Ir", "Nb", "Nb", "Nb", "Nb", "Nb", "Nb", "Nb", "Nb", "Ir", "Ir", "Ir", "Ir", "Ir", "Ir", "Ir", "Ir", "Nb", "Nb", "Nb", "Nb", "Nb", "Nb", "Nb", "Nb"], "cartesian_positions_angstrom": [[2.004, 4.022, -15.186], [2.004, 8.036, -15.185], [6.018, 4.022, -15.185], [6.018, 8.036, -15.185], [4.012, 6.03, -15.058], [-0.003, 6.03, -15.057], [4.012, 2.015, -15.057], [8.026, 2.015, -15.056], [-0.001, 8.034, -13.229], [-0.002, 4.021, -13.229], [4.012, 4.021, -13.228], [4.012, 8.034, -13.228], [6.019, 6.026, -13.204], [2.007, 2.012, -13.204], [6.019, 2.012, -13.204], [2.007, 6.026, -13.203], [6.021, 4.023, -11.373], [6.021, 8.038, -11.373], [2.005, 4.022, -11.373], [2.005, 8.038, -11.373], [6.027, 2.016, -9.911], [2.012, 6.031, -9.911], [6.027, 6.031, -9.911], [2.012, 2.016, -9.91], [4.019, 6.027, -8.528], [0.004, 6.027, -8.527], [4.02, 2.012, -8.526], [0.004, 2.012, -8.526], [4.016, 8.034, -7.092], [4.016, 4.02, -7.092], [0.002, 4.02, -7.092], [8.031, 8.034, -7.092], [6.024, 0.0, -5.68], [6.024, 4.015, -5.681], [2.009, 0.0, -5.68], [2.009, 4.015, -5.68], [6.022, 6.022, -4.256], [6.022, 2.007, -4.256], [2.007, 6.022, -4.256], [2.007, 2.007, -4.256], [0.0, 6.022, -2.844], [0.0, 2.007, -2.844], [4.015, 6.022, -2.844], [4.015, 2.007, -2.844], [0.0, 0.0, -1.422], [0.0, 4.015, -1.422], [4.015, 0.0, -1.422], [4.015, 4.015, -1.422], [6.022, 0.0, 0.0], [6.022, 4.015, 0.0], [2.007, 0.0, 0.0], [2.007, 4.015, 0.0], [6.022, 6.022, 1.411], [6.022, 2.007, 1.411], [2.007, 6.022, 1.411], [2.007, 2.007, 1.411], [0.0, 6.022, 2.822], [0.0, 2.007, 2.822], [4.015, 6.022, 2.822], [4.015, 2.007, 2.822], [0.0, 0.0, 4.245], [0.0, 4.015, 4.245], [4.015, 0.0, 4.245], [4.015, 4.015, 4.245], [6.022, -0.004, 5.685], [6.022, 4.01, 5.685], [2.008, -0.004, 5.685], [2.008, 4.01, 5.685], [2.005, 6.018, 7.081], [6.018, 2.003, 7.081], [2.005, 2.003, 7.081], [6.019, 6.018, 7.081], [8.026, 6.013, 8.507], [8.026, 1.996, 8.507], [4.011, 1.999, 8.509], [4.011, 6.011, 8.508], [8.03, 4.004, 9.895], [4.016, 8.019, 9.897], [8.03, 8.019, 9.899], [4.016, 4.005, 9.901], [2.004, 4.001, 11.406], [2.009, 8.015, 11.406], [6.021, 8.014, 11.406], [6.026, 4.001, 11.406], [4.016, 4.001, 13.212], [8.03, 8.018, 13.215], [4.016, 8.016, 13.218], [0.001, 3.999, 13.221], [6.021, 1.992, 13.234], [2.01, 1.993, 13.234], [6.022, 6.007, 13.235], [2.008, 6.007, 13.235], [8.028, 6.01, 15.075], [4.013, 6.009, 15.076], [8.028, 1.994, 15.077], [4.013, 1.996, 15.077], [2.005, 8.017, 15.199], [6.02, 8.017, 15.199], [2.006, 4.002, 15.199], [6.019, 4.002, 15.199], [2.003, 6.008, 17.107], [8.026, 4.001, 17.107], [2.003, 1.993, 17.107], [8.026, 8.015, 17.109], [6.018, 6.008, 17.107], [4.011, 4.001, 17.109], [6.018, 1.993, 17.107], [4.011, 8.015, 17.107], [4.012, 6.008, 19.063], [2.005, 4.001, 19.049], [4.012, 1.993, 19.062], [2.006, 8.016, 19.049], [8.027, 6.008, 19.063], [6.02, 4.001, 19.049], [8.027, 1.994, 19.062], [6.02, 8.016, 19.049], [2.003, 6.008, 21.003], [8.026, 4.0, 21.003], [2.003, 1.993, 21.003], [8.026, 8.015, 21.003], [6.018, 6.008, 21.003], [4.011, 4.0, 21.003], [6.018, 1.993, 21.003], [4.011, 8.014, 21.003]]}, "structure_relaxed_in_r2scan": {"lattice_angstrom": [[8.029, 0.0, 0.0], [0.0, 8.029, 0.0], [2.007, -2.016, 38.091]], "species": ["Ir", "Ir", "Ir", "Ir", "Ir", "Ir", "Ir", "Ir", "Nb", "Nb", "Nb", "Nb", "Nb", "Nb", "Nb", "Nb", "As", "As", "As", "As", "Al", "Al", "Al", "Al", "As", "As", "As", "As", "Ga", "Ga", "Ga", "Ga", "As", "As", "As", "As", "Al", "Al", "Al", "Al", "As", "As", "As", "As", "Ga", "Ga", "Ga", "Ga", "As", "As", "As", "As", "Al", "Al", "Al", "Al", "As", "As", "As", "As", "Ga", "Ga", "Ga", "Ga", "As", "As", "As", "As", "Al", "Al", "Al", "Al", "As", "As", "As", "As", "Ga", "Ga", "Ga", "Ga", "As", "As", "As", "As", "Nb", "Nb", "Nb", "Nb", "Nb", "Nb", "Nb", "Nb", "Ir", "Ir", "Ir", "Ir", "Ir", "Ir", "Ir", "Ir", "Nb", "Nb", "Nb", "Nb", "Nb", "Nb", "Nb", "Nb", "Ir", "Ir", "Ir", "Ir", "Ir", "Ir", "Ir", "Ir", "Nb", "Nb", "Nb", "Nb", "Nb", "Nb", "Nb", "Nb"], "cartesian_positions_angstrom": [[2.006, 4.016, -15.133], [2.006, 8.03, -15.133], [6.021, 4.016, -15.133], [6.021, 8.03, -15.133], [4.013, 6.023, -15.063], [-0.001, 6.023, -15.062], [4.013, 2.008, -15.063], [8.028, 2.008, -15.062], [-0.001, 8.03, -13.247], [-0.001, 4.016, -13.247], [4.014, 4.016, -13.247], [4.014, 8.03, -13.247], [6.021, 6.023, -13.25], [2.006, 2.008, -13.25], [6.021, 2.008, -13.25], [2.006, 6.023, -13.25], [6.021, 4.015, -11.38], [6.021, 8.03, -11.38], [2.006, 4.015, -11.38], [2.006, 8.03, -11.38], [6.022, 2.008, -9.935], [2.007, 6.022, -9.935], [6.022, 6.022, -9.935], [2.007, 2.008, -9.935], [4.015, 6.022, -8.525], [-0.0, 6.022, -8.525], [4.015, 2.007, -8.524], [-0.0, 2.008, -8.525], [4.014, 8.029, -7.1], [4.014, 4.015, -7.1], [-0.0, 4.015, -7.1], [8.029, 8.029, -7.1], [6.022, 0.0, -5.675], [6.022, 4.015, -5.675], [2.007, 0.0, -5.675], [2.007, 4.015, -5.675], [6.022, 6.022, -4.256], [6.022, 2.007, -4.256], [2.007, 6.022, -4.256], [2.007, 2.007, -4.256], [0.0, 6.022, -2.844], [0.0, 2.007, -2.844], [4.015, 6.022, -2.844], [4.015, 2.007, -2.844], [0.0, 0.0, -1.422], [0.0, 4.015, -1.422], [4.015, 0.0, -1.422], [4.015, 4.015, -1.422], [6.022, 0.0, 0.0], [6.022, 4.015, 0.0], [2.007, 0.0, 0.0], [2.007, 4.015, 0.0], [6.022, 6.022, 1.411], [6.022, 2.007, 1.411], [2.007, 6.022, 1.411], [2.007, 2.007, 1.411], [0.0, 6.022, 2.822], [0.0, 2.007, 2.822], [4.015, 6.022, 2.822], [4.015, 2.007, 2.822], [0.0, 0.0, 4.245], [0.0, 4.015, 4.245], [4.015, 0.0, 4.245], [4.015, 4.015, 4.245], [6.022, -0.001, 5.671], [6.022, 4.013, 5.671], [2.007, -0.001, 5.671], [2.007, 4.013, 5.671], [2.007, 6.02, 7.091], [6.022, 2.006, 7.091], [2.007, 2.006, 7.091], [6.022, 6.02, 7.091], [8.029, 6.02, 8.511], [8.029, 2.005, 8.511], [4.014, 2.005, 8.511], [4.014, 6.02, 8.511], [8.029, 4.012, 9.926], [4.014, 8.027, 9.926], [8.029, 8.027, 9.926], [4.014, 4.012, 9.927], [2.006, 4.008, 11.396], [2.007, 8.023, 11.396], [6.022, 8.023, 11.396], [6.022, 4.008, 11.396], [4.014, 4.008, 13.273], [8.029, 8.023, 13.273], [4.014, 8.023, 13.273], [-0.0, 4.008, 13.274], [6.021, 2.001, 13.254], [2.007, 2.001, 13.254], [6.021, 6.016, 13.254], [2.007, 6.016, 13.254], [8.029, 6.015, 15.078], [4.014, 6.015, 15.079], [8.029, 2.001, 15.079], [4.014, 2.001, 15.08], [2.007, 8.023, 15.148], [6.021, 8.023, 15.147], [2.007, 4.008, 15.147], [6.021, 4.008, 15.147], [2.006, 6.014, 17.103], [8.028, 4.009, 17.109], [2.006, 2.001, 17.104], [8.028, 8.021, 17.109], [6.022, 6.014, 17.103], [4.015, 4.009, 17.109], [6.022, 2.001, 17.104], [4.015, 8.021, 17.11], [4.014, 6.015, 19.043], [2.007, 4.007, 19.062], [4.014, 2.0, 19.041], [2.007, 8.022, 19.061], [8.029, 6.015, 19.043], [6.022, 4.007, 19.063], [8.029, 2.0, 19.042], [6.021, 8.022, 19.062], [2.007, 6.015, 21.0], [8.03, 4.007, 20.996], [2.007, 1.999, 21.001], [8.03, 8.023, 20.996], [6.021, 6.015, 21.0], [4.013, 4.007, 20.996], [6.021, 1.999, 21.0], [4.013, 8.022, 20.996]]}}, {"contact_face": "(110)", "contact_strains_percent": [3.7, -0.8], "area_angstrom2": 64.5, "formula": "Al16As36Ga16Ir28Nb28", "electron_barrier_eV": 0.48, "hole_barrier_eV": 1.26, "interface_energy_J_per_m2": 0.79, "k_mesh": [4, 4, 1], "largest_force_eV_per_angstrom": 0.117, "relaxation_settled": true, "thickest_mixed_layer_angstrom": 0.0, "contact_atoms": 56, "contact_atoms_over_3.6_angstrom_from_the_semiconductors": 36, "structure_from_the_learned_potential": {"lattice_angstrom": [[8.029, 0.0, 0.0], [0.0, 8.029, 0.0], [2.002, -2.006, 38.204]], "species": ["Nb", "Nb", "Nb", "Nb", "Ir", "Ir", "Ir", "Ir", "Nb", "Nb", "Nb", "Nb", "Ir", "Ir", "Ir", "Ir", "As", "As", "As", "As", "Al", "Al", "Al", "Al", "As", "As", "As", "As", "Ga", "Ga", "Ga", "Ga", "As", "As", "As", "As", "Al", "Al", "Al", "Al", "As", "As", "As", "As", "Ga", "Ga", "Ga", "Ga", "As", "As", "As", "As", "Al", "Al", "Al", "Al", "As", "As", "As", "As", "Ga", "Ga", "Ga", "Ga", "As", "As", "As", "As", "Al", "Al", "Al", "Al", "As", "As", "As", "As", "Ga", "Ga", "Ga", "Ga", "As", "As", "As", "As", "Ir", "Ir", "Ir", "Ir", "Nb", "Nb", "Nb", "Nb", "Ir", "Ir", "Ir", "Ir", "Nb", "Nb", "Nb", "Nb", "Nb", "Nb", "Nb", "Nb", "Ir", "Ir", "Ir", "Ir", "Nb", "Nb", "Nb", "Nb", "Ir", "Ir", "Ir", "Ir", "Nb", "Nb", "Nb", "Nb", "Ir", "Ir", "Ir", "Ir"], "cartesian_positions_angstrom": [[6.028, 4.003, -15.13], [6.028, 8.018, -15.131], [2.013, 4.004, -15.132], [2.013, 8.018, -15.131], [8.029, 1.99, -15.002], [4.014, 1.99, -15.002], [8.029, 6.005, -15.002], [4.014, 6.005, -15.002], [6.022, 2.008, -13.148], [2.008, 2.006, -13.149], [6.022, 6.021, -13.148], [2.007, 6.022, -13.148], [4.024, 8.0, -13.061], [8.038, 8.0, -13.061], [4.023, 3.985, -13.061], [8.039, 3.985, -13.061], [6.03, 4.02, -11.428], [6.03, 8.035, -11.428], [2.015, 4.02, -11.428], [2.015, 8.035, -11.428], [2.013, 6.029, -9.914], [6.027, 6.029, -9.914], [6.027, 2.014, -9.914], [2.013, 2.015, -9.914], [4.02, 6.026, -8.532], [0.006, 6.026, -8.532], [4.02, 2.012, -8.532], [0.005, 2.012, -8.532], [4.017, 8.034, -7.088], [4.017, 4.02, -7.088], [0.003, 4.02, -7.088], [0.003, 8.034, -7.088], [6.025, 0.0, -5.682], [6.025, 4.015, -5.682], [2.01, 0.0, -5.682], [2.01, 4.015, -5.681], [6.022, 6.022, -4.256], [6.022, 2.007, -4.256], [2.007, 6.022, -4.256], [2.007, 2.007, -4.256], [0.0, 6.022, -2.844], [0.0, 2.007, -2.844], [4.015, 6.022, -2.844], [4.015, 2.007, -2.844], [0.0, 0.0, -1.422], [0.0, 4.015, -1.422], [4.015, 0.0, -1.422], [4.015, 4.015, -1.422], [6.022, 0.0, 0.0], [6.022, 4.015, 0.0], [2.007, 0.0, 0.0], [2.007, 4.015, 0.0], [6.022, 6.022, 1.411], [6.022, 2.007, 1.411], [2.007, 6.022, 1.411], [2.007, 2.007, 1.411], [0.0, 6.022, 2.822], [0.0, 2.007, 2.822], [4.015, 6.022, 2.822], [4.015, 2.007, 2.822], [0.0, 0.0, 4.245], [0.0, 4.015, 4.245], [4.015, 0.0, 4.245], [4.015, 4.015, 4.245], [6.022, -0.004, 5.686], [6.022, 4.01, 5.686], [2.008, -0.005, 5.686], [2.008, 4.011, 5.686], [6.014, 2.003, 7.077], [6.024, 6.018, 7.078], [1.999, 6.018, 7.078], [2.01, 2.003, 7.078], [4.011, 6.013, 8.501], [4.011, 1.998, 8.527], [8.026, 6.013, 8.527], [8.026, 1.998, 8.5], [8.026, 8.033, 9.904], [4.012, 8.007, 9.906], [4.011, 4.018, 9.905], [8.027, 3.993, 9.905], [2.002, 8.018, 11.42], [2.003, 4.003, 11.42], [6.02, 8.018, 11.42], [6.019, 4.002, 11.42], [5.915, 1.994, 13.074], [2.113, 1.995, 13.072], [1.898, 6.009, 13.073], [6.13, 6.01, 13.072], [8.028, 0.229, 13.222], [4.014, 7.762, 13.216], [8.029, 3.749, 13.219], [4.013, 4.245, 13.218], [2.008, 8.012, 15.046], [6.018, 8.013, 15.045], [6.02, 3.998, 15.046], [2.006, 3.998, 15.045], [8.028, 6.006, 15.14], [4.014, 1.992, 15.136], [4.016, 6.006, 15.19], [8.031, 1.992, 15.192], [4.016, 7.97, 17.12], [4.016, 4.046, 17.12], [8.03, 8.06, 17.118], [8.031, 3.956, 17.118], [5.967, 1.99, 17.122], [6.072, 6.005, 17.124], [2.06, 1.991, 17.123], [1.954, 6.005, 17.122], [4.017, 6.006, 19.134], [4.017, 1.993, 19.145], [8.032, 6.007, 19.143], [8.031, 1.992, 19.13], [6.021, 8.012, 19.126], [6.021, 3.997, 19.125], [2.006, 8.012, 19.125], [2.006, 3.998, 19.126], [4.016, 4.012, 21.139], [4.015, 8.003, 21.139], [8.03, 3.988, 21.139], [8.03, 8.027, 21.139], [6.027, 6.005, 21.127], [6.015, 1.99, 21.127], [1.999, 6.005, 21.127], [2.011, 1.991, 21.127]]}, "structure_relaxed_in_r2scan": {"lattice_angstrom": [[8.029, 0.0, 0.0], [0.0, 8.029, 0.0], [2.009, -2.009, 37.996]], "species": ["Nb", "Nb", "Nb", "Nb", "Ir", "Ir", "Ir", "Ir", "Nb", "Nb", "Nb", "Nb", "Ir", "Ir", "Ir", "Ir", "As", "As", "As", "As", "Al", "Al", "Al", "Al", "As", "As", "As", "As", "Ga", "Ga", "Ga", "Ga", "As", "As", "As", "As", "Al", "Al", "Al", "Al", "As", "As", "As", "As", "Ga", "Ga", "Ga", "Ga", "As", "As", "As", "As", "Al", "Al", "Al", "Al", "As", "As", "As", "As", "Ga", "Ga", "Ga", "Ga", "As", "As", "As", "As", "Al", "Al", "Al", "Al", "As", "As", "As", "As", "Ga", "Ga", "Ga", "Ga", "As", "As", "As", "As", "Ir", "Ir", "Ir", "Ir", "Nb", "Nb", "Nb", "Nb", "Ir", "Ir", "Ir", "Ir", "Nb", "Nb", "Nb", "Nb", "Nb", "Nb", "Nb", "Nb", "Ir", "Ir", "Ir", "Ir", "Nb", "Nb", "Nb", "Nb", "Ir", "Ir", "Ir", "Ir", "Nb", "Nb", "Nb", "Nb", "Ir", "Ir", "Ir", "Ir"], "cartesian_positions_angstrom": [[6.021, 4.016, -15.093], [6.021, 8.031, -15.096], [2.006, 4.016, -15.096], [2.006, 8.031, -15.094], [8.027, 2.008, -14.986], [4.012, 2.008, -14.986], [8.027, 6.023, -14.986], [4.012, 6.023, -14.986], [6.019, 2.009, -13.117], [2.004, 2.01, -13.117], [6.019, 6.024, -13.117], [2.004, 6.023, -13.117], [4.015, 8.028, -13.05], [8.03, 8.028, -13.05], [4.015, 4.013, -13.05], [8.03, 4.013, -13.05], [6.022, 4.016, -11.387], [6.022, 8.031, -11.385], [2.008, 4.016, -11.385], [2.008, 8.031, -11.387], [2.007, 6.024, -9.932], [6.021, 6.023, -9.932], [6.021, 2.009, -9.932], [2.007, 2.009, -9.932], [4.013, 6.022, -8.53], [0.0, 6.022, -8.53], [4.013, 2.007, -8.53], [-0.0, 2.007, -8.53], [4.015, 8.03, -7.105], [4.015, 4.015, -7.105], [-0.001, 4.015, -7.105], [-0.001, 8.03, -7.105], [6.022, 0.0, -5.674], [6.022, 4.015, -5.674], [2.007, 0.0, -5.677], [2.007, 4.015, -5.676], [6.022, 6.022, -4.256], [6.022, 2.007, -4.256], [2.007, 6.022, -4.256], [2.007, 2.007, -4.256], [0.0, 6.022, -2.844], [0.0, 2.007, -2.844], [4.015, 6.022, -2.844], [4.015, 2.007, -2.844], [0.0, 0.0, -1.422], [0.0, 4.015, -1.422], [4.015, 0.0, -1.422], [4.015, 4.015, -1.422], [6.022, 0.0, 0.0], [6.022, 4.015, 0.0], [2.007, 0.0, 0.0], [2.007, 4.015, 0.0], [6.022, 6.022, 1.411], [6.022, 2.007, 1.411], [2.007, 6.022, 1.411], [2.007, 2.007, 1.411], [0.0, 6.022, 2.822], [0.0, 2.007, 2.822], [4.015, 6.022, 2.822], [4.015, 2.007, 2.822], [0.0, 0.0, 4.245], [0.0, 4.015, 4.245], [4.015, 0.0, 4.245], [4.015, 4.015, 4.245], [6.022, 0.002, 5.669], [6.022, 4.013, 5.669], [2.007, 0.002, 5.67], [2.007, 4.012, 5.669], [6.022, 2.007, 7.094], [6.022, 6.022, 7.09], [2.008, 6.022, 7.09], [2.008, 2.007, 7.095], [4.015, 6.022, 8.511], [4.016, 2.007, 8.513], [8.03, 6.022, 8.507], [8.029, 2.007, 8.516], [8.03, 8.027, 9.916], [4.015, 8.029, 9.918], [4.015, 4.015, 9.916], [8.03, 4.017, 9.918], [2.007, 8.029, 11.376], [2.008, 4.014, 11.376], [6.023, 8.029, 11.376], [6.022, 4.013, 11.376], [6.024, 2.007, 13.009], [2.007, 2.007, 13.009], [2.008, 6.021, 13.009], [6.022, 6.022, 13.008], [8.03, 0.004, 13.193], [4.015, 8.025, 13.191], [8.03, 4.011, 13.192], [4.015, 4.019, 13.193], [2.008, 8.028, 14.972], [6.022, 8.029, 14.972], [6.022, 4.014, 14.972], [2.008, 4.014, 14.972], [8.03, 6.021, 15.033], [4.015, 2.006, 15.032], [4.015, 6.022, 15.036], [8.03, 2.007, 15.037], [4.016, 8.021, 16.955], [4.015, 4.022, 16.955], [8.03, 8.036, 16.955], [8.03, 4.006, 16.955], [6.017, 2.007, 16.983], [6.028, 6.021, 16.983], [2.013, 2.006, 16.983], [2.002, 6.021, 16.983], [4.016, 6.021, 18.992], [4.015, 2.007, 18.988], [8.03, 6.022, 18.987], [8.03, 2.007, 18.991], [6.022, 8.028, 18.964], [6.022, 4.014, 18.964], [2.008, 8.028, 18.964], [2.008, 4.014, 18.964], [4.015, 4.016, 20.988], [4.015, 8.027, 20.988], [8.03, 4.012, 20.988], [8.03, 8.031, 20.989], [6.025, 6.021, 20.978], [6.02, 2.007, 20.977], [2.005, 6.021, 20.978], [2.01, 2.007, 20.978]]}}, {"contact_face": "(001)", "contact_strains_percent": [-0.8, -0.8], "area_angstrom2": 80.6, "formula": "Al20As42Ga22Ir40Nb31", "electron_barrier_eV": 1.1, "hole_barrier_eV": 0.64, "interface_energy_J_per_m2": 1.14, "rough_electron_barriers_at_the_semiconductors_upper_and_lower_faces_from_the_field_in_its_middle_eV": [0.98, 1.22], "k_mesh": [4, 4, 1], "largest_force_eV_per_angstrom": 0.059, "relaxation_settled": true, "thickest_mixed_layer_angstrom": 0.5, "contact_atoms": 71, "contact_atoms_over_3.6_angstrom_from_the_semiconductors": 40, "structure_from_the_learned_potential": {"lattice_angstrom": [[4.015, 8.029, 0.0], [-8.029, 4.015, 0.0], [3.598, 2.838, 36.613]], "species": ["Nb", "Nb", "Nb", "Nb", "Nb", "Nb", "Nb", "Nb", "Nb", "Nb", "Ir", "Ir", "Ir", "Ir", "Ir", "Ir", "Ir", "Ir", "Ir", "Ir", "As", "As", "As", "As", "Al", "Al", "Ga", "Al", "Al", "Al", "As", "As", "As", "As", "As", "Ga", "Ga", "Ga", "Ga", "Ga", "As", "As", "As", "As", "As", "Al", "Al", "Al", "Al", "Al", "As", "As", "As", "As", "As", "Ga", "Ga", "Ga", "Ga", "Ga", "As", "As", "As", "As", "As", "Al", "Al", "Al", "Al", "Al", "As", "As", "As", "As", "As", "Ga", "Ga", "Ga", "Ga", "Ga", "As", "As", "As", "As", "As", "Al", "Al", "Al", "Al", "Al", "As", "As", "As", "As", "As", "Ga", "Nb", "Ga", "Ga", "Ga", "Ga", "Ga", "As", "As", "As", "Ir", "Ir", "Ir", "Ir", "Ir", "Ir", "Ir", "Ir", "Ir", "Ir", "Nb", "Nb", "Nb", "Nb", "Nb", "Nb", "Nb", "Nb", "Nb", "Nb", "Ir", "Ir", "Ir", "Ir", "Ir", "Ir", "Ir", "Ir", "Ir", "Ir", "Nb", "Nb", "Nb", "Nb", "Nb", "Nb", "Nb", "Nb", "Nb", "Nb", "Ir", "Ir", "Ir", "Ir", "Ir", "Ir", "Ir", "Ir", "Ir", "Ir"], "cartesian_positions_angstrom": [[-7.74, 4.072, -14.465], [-1.299, 8.776, -14.462], [-2.016, 3.255, -14.459], [-4.486, 6.536, -14.459], [1.497, 8.447, -14.44], [-4.875, 3.647, -14.432], [-4.09, 9.265, -14.38], [-1.66, 6.025, -14.378], [0.766, 2.901, -14.372], [1.154, 5.642, -14.367], [-6.073, 5.242, -12.535], [-3.319, 4.865, -12.536], [-2.44, 10.477, -12.532], [-3.694, 2.028, -12.502], [-0.892, 1.635, -12.447], [2.77, 6.889, -12.405], [-2.864, 7.625, -12.375], [-0.068, 7.266, -12.374], [-0.492, 4.471, -12.31], [-5.677, 8.066, -12.27], [-2.236, 3.366, -11.007], [1.574, 8.42, -10.935], [-7.464, 4.018, -10.952], [-1.317, 8.994, -10.906], [0.721, 2.764, -10.858], [-4.034, 9.303, -10.849], [-4.545, 6.313, -10.802], [1.174, 5.652, -10.756], [-1.715, 6.089, -10.63], [-2.187, 1.972, -8.972], [-0.035, 6.039, -8.624], [-3.667, 6.033, -8.578], [-4.356, 9.939, -8.536], [0.16, 2.103, -8.467], [-0.45, 10.045, -8.371], [-3.945, 11.959, -7.191], [-3.993, 8.01, -7.144], [-4.017, 4.07, -7.107], [-0.025, 8.023, -7.069], [0.022, 4.114, -7.065], [-6.02, 4.027, -5.672], [2.037, 4.01, -5.661], [2.047, 8.03, -5.709], [-2.002, 4.029, -5.66], [-2.025, 8.01, -5.641], [-2.007, 10.037, -4.256], [-6.022, 6.022, -4.256], [2.007, 6.022, -4.256], [-2.007, 2.007, -4.256], [-2.007, 6.022, -4.256], [0.0, 10.037, -2.844], [-4.015, 6.022, -2.844], [-4.015, 10.037, -2.844], [0.0, 2.007, -2.844], [0.0, 6.022, -2.844], [-4.015, 4.015, -1.422], [-4.015, 8.029, -1.422], [0.0, 0.0, -1.422], [0.0, 4.015, -1.422], [0.0, 8.029, -1.422], [-6.022, 4.015, 0.0], [2.007, 4.015, 0.0], [2.007, 8.029, 0.0], [-2.007, 4.015, 0.0], [-2.007, 8.029, 0.0], [-2.007, 10.037, 1.411], [-6.022, 6.022, 1.411], [2.007, 6.022, 1.411], [-2.007, 2.007, 1.411], [-2.007, 6.022, 1.411], [0.0, 10.037, 2.822], [-4.015, 6.022, 2.822], [-4.015, 10.037, 2.822], [0.0, 2.007, 2.822], [0.0, 6.022, 2.822], [-4.015, 4.015, 4.245], [-4.015, 8.029, 4.245], [0.0, 0.0, 4.245], [0.0, 4.015, 4.245], [0.0, 8.029, 4.245], [-5.998, 4.002, 5.631], [2.04, 4.044, 5.689], [1.982, 8.002, 5.615], [-2.017, 4.01, 5.739], [-2.025, 8.035, 5.711], [-5.963, 6.013, 7.024], [-2.182, 1.91, 7.074], [2.092, 6.07, 7.102], [-2.01, 10.071, 7.103], [-2.058, 6.054, 7.181], [-0.046, 1.681, 8.2], [0.112, 6.263, 8.526], [-3.946, 10.483, 8.534], [-4.067, 5.854, 8.622], [-0.128, 10.093, 8.611], [-0.2, 3.926, 8.935], [-7.515, 4.425, 10.491], [-4.544, 4.004, 10.493], [-0.865, 9.076, 10.752], [-3.712, 9.638, 10.799], [-3.874, 6.872, 10.811], [1.186, 6.106, 10.862], [1.188, 3.184, 10.906], [1.926, 8.817, 10.903], [-1.723, 3.92, 11.008], [-2.061, 10.93, 12.256], [-5.362, 8.514, 12.337], [-5.71, 5.633, 12.35], [-3.268, 2.493, 12.375], [-0.49, 2.092, 12.393], [-2.465, 8.089, 12.426], [3.142, 7.285, 12.445], [0.309, 7.696, 12.558], [-2.92, 5.294, 12.552], [-0.129, 4.895, 12.621], [-3.617, 9.71, 14.357], [-7.288, 4.44, 14.368], [-4.535, 4.094, 14.37], [-4.165, 6.952, 14.384], [-0.886, 9.36, 14.394], [1.124, 3.227, 14.406], [-1.339, 6.524, 14.415], [1.928, 8.882, 14.428], [1.597, 6.064, 14.454], [-1.728, 3.628, 14.494], [-5.706, 5.684, 16.359], [-2.087, 10.907, 16.383], [-2.499, 8.104, 16.357], [-2.917, 5.298, 16.338], [-0.478, 2.056, 16.357], [3.145, 7.283, 16.354], [-5.295, 8.495, 16.365], [-3.314, 2.473, 16.372], [0.308, 7.69, 16.338], [-0.086, 4.883, 16.324], [-7.307, 4.488, 18.292], [-3.701, 9.69, 18.306], [-4.096, 6.892, 18.312], [-4.48, 4.09, 18.305], [1.912, 8.887, 18.292], [1.509, 6.089, 18.299], [1.119, 3.295, 18.302], [-0.893, 9.28, 18.306], [-1.295, 6.478, 18.301], [-1.68, 3.684, 18.291], [-5.715, 5.675, 20.253], [-2.096, 10.922, 20.227], [-2.494, 8.104, 20.266], [-2.896, 5.277, 20.27], [-0.487, 2.049, 20.241], [3.143, 7.299, 20.241], [-5.303, 8.504, 20.259], [-3.298, 2.465, 20.23], [0.319, 7.694, 20.263], [-0.088, 4.878, 20.27]]}, "structure_relaxed_in_r2scan": {"lattice_angstrom": [[4.015, 8.029, 0.0], [-8.029, 4.015, 0.0], [3.591, 2.832, 36.608]], "species": ["Nb", "Nb", "Nb", "Nb", "Nb", "Nb", "Nb", "Nb", "Nb", "Nb", "Ir", "Ir", "Ir", "Ir", "Ir", "Ir", "Ir", "Ir", "Ir", "Ir", "As", "As", "As", "As", "Al", "Al", "Ga", "Al", "Al", "Al", "As", "As", "As", "As", "As", "Ga", "Ga", "Ga", "Ga", "Ga", "As", "As", "As", "As", "As", "Al", "Al", "Al", "Al", "Al", "As", "As", "As", "As", "As", "Ga", "Ga", "Ga", "Ga", "Ga", "As", "As", "As", "As", "As", "Al", "Al", "Al", "Al", "Al", "As", "As", "As", "As", "As", "Ga", "Ga", "Ga", "Ga", "Ga", "As", "As", "As", "As", "As", "Al", "Al", "Al", "Al", "Al", "As", "As", "As", "As", "As", "Ga", "Nb", "Ga", "Ga", "Ga", "Ga", "Ga", "As", "As", "As", "Ir", "Ir", "Ir", "Ir", "Ir", "Ir", "Ir", "Ir", "Ir", "Ir", "Nb", "Nb", "Nb", "Nb", "Nb", "Nb", "Nb", "Nb", "Nb", "Nb", "Ir", "Ir", "Ir", "Ir", "Ir", "Ir", "Ir", "Ir", "Ir", "Ir", "Nb", "Nb", "Nb", "Nb", "Nb", "Nb", "Nb", "Nb", "Nb", "Nb", "Ir", "Ir", "Ir", "Ir", "Ir", "Ir", "Ir", "Ir", "Ir", "Ir"], "cartesian_positions_angstrom": [[-7.779, 4.065, -14.495], [-1.256, 8.766, -14.496], [-1.996, 3.29, -14.472], [-4.482, 6.592, -14.47], [1.504, 8.445, -14.423], [-4.854, 3.686, -14.429], [-4.089, 9.271, -14.378], [-1.658, 6.049, -14.384], [0.752, 2.919, -14.374], [1.141, 5.658, -14.374], [-6.089, 5.258, -12.556], [-3.313, 4.889, -12.562], [-2.446, 10.481, -12.579], [-3.683, 2.043, -12.533], [-0.898, 1.648, -12.436], [2.781, 6.891, -12.405], [-2.855, 7.644, -12.357], [-0.068, 7.292, -12.362], [-0.502, 4.484, -12.327], [-5.682, 8.073, -12.311], [-2.261, 3.394, -11.006], [1.591, 8.394, -10.922], [-7.435, 4.015, -10.963], [-1.303, 9.067, -10.926], [0.722, 2.792, -10.86], [-4.053, 9.288, -10.85], [-4.553, 6.297, -10.833], [1.151, 5.646, -10.772], [-1.707, 6.108, -10.601], [-2.197, 1.985, -8.985], [-0.012, 6.029, -8.618], [-3.692, 6.021, -8.593], [-4.298, 9.946, -8.525], [0.149, 2.098, -8.464], [-0.461, 10.026, -8.336], [-3.95, 11.974, -7.176], [-3.985, 8.001, -7.137], [-4.036, 4.081, -7.096], [-0.022, 7.99, -7.064], [0.024, 4.105, -7.065], [-6.027, 4.027, -5.658], [2.037, 4.013, -5.661], [2.047, 8.028, -5.706], [-2.005, 4.025, -5.671], [-2.022, 8.003, -5.64], [-2.007, 10.037, -4.256], [-6.022, 6.022, -4.256], [2.007, 6.022, -4.256], [-2.007, 2.007, -4.256], [-2.007, 6.022, -4.256], [0.0, 10.037, -2.844], [-4.015, 6.022, -2.844], [-4.015, 10.037, -2.844], [0.0, 2.007, -2.844], [0.0, 6.022, -2.844], [-4.015, 4.015, -1.422], [-4.015, 8.029, -1.422], [0.0, 0.0, -1.422], [0.0, 4.015, -1.422], [0.0, 8.029, -1.422], [-6.022, 4.015, 0.0], [2.007, 4.015, 0.0], [2.007, 8.029, 0.0], [-2.007, 4.015, 0.0], [-2.007, 8.029, 0.0], [-2.007, 10.037, 1.411], [-6.022, 6.022, 1.411], [2.007, 6.022, 1.411], [-2.007, 2.007, 1.411], [-2.007, 6.022, 1.411], [0.0, 10.037, 2.822], [-4.015, 6.022, 2.822], [-4.015, 10.037, 2.822], [0.0, 2.007, 2.822], [0.0, 6.022, 2.822], [-4.015, 4.015, 4.245], [-4.015, 8.029, 4.245], [0.0, 0.0, 4.245], [0.0, 4.015, 4.245], [0.0, 8.029, 4.245], [-5.998, 3.997, 5.629], [2.039, 4.046, 5.684], [1.985, 7.995, 5.611], [-2.019, 4.009, 5.731], [-2.022, 8.028, 5.707], [-5.952, 6.012, 7.014], [-2.18, 1.908, 7.059], [2.09, 6.064, 7.104], [-1.993, 10.063, 7.108], [-2.054, 6.04, 7.176], [-0.039, 1.707, 8.186], [0.121, 6.274, 8.528], [-3.944, 10.46, 8.525], [-4.064, 5.863, 8.618], [-0.114, 10.073, 8.628], [-0.171, 3.943, 8.932], [-7.537, 4.411, 10.474], [-4.55, 3.966, 10.456], [-0.922, 9.049, 10.766], [-3.731, 9.613, 10.776], [-3.862, 6.864, 10.817], [1.149, 6.108, 10.891], [1.244, 3.204, 10.898], [1.93, 8.833, 10.9], [-1.701, 3.965, 10.987], [-2.065, 10.937, 12.246], [-5.353, 8.548, 12.375], [-5.697, 5.649, 12.349], [-3.249, 2.493, 12.349], [-0.464, 2.112, 12.358], [-2.493, 8.11, 12.461], [3.158, 7.301, 12.439], [0.329, 7.722, 12.554], [-2.93, 5.296, 12.553], [-0.125, 4.894, 12.664], [-3.621, 9.736, 14.388], [-7.272, 4.439, 14.341], [-4.538, 4.081, 14.391], [-4.184, 6.942, 14.395], [-0.918, 9.39, 14.393], [1.154, 3.221, 14.397], [-1.385, 6.553, 14.383], [1.934, 8.914, 14.421], [1.613, 6.139, 14.47], [-1.731, 3.602, 14.47], [-5.707, 5.696, 16.357], [-2.088, 10.918, 16.372], [-2.5, 8.11, 16.338], [-2.906, 5.302, 16.316], [-0.481, 2.069, 16.336], [3.147, 7.304, 16.364], [-5.298, 8.504, 16.331], [-3.311, 2.482, 16.341], [0.307, 7.709, 16.314], [-0.088, 4.896, 16.275], [-7.306, 4.502, 18.289], [-3.701, 9.664, 18.302], [-4.083, 6.902, 18.313], [-4.448, 4.117, 18.295], [1.884, 8.899, 18.277], [1.493, 6.083, 18.292], [1.1, 3.334, 18.285], [-0.892, 9.28, 18.3], [-1.279, 6.479, 18.287], [-1.679, 3.721, 18.289], [-5.717, 5.679, 20.237], [-2.096, 10.925, 20.228], [-2.494, 8.108, 20.285], [-2.89, 5.288, 20.283], [-0.482, 2.059, 20.224], [3.136, 7.303, 20.227], [-5.307, 8.505, 20.267], [-3.304, 2.479, 20.246], [0.318, 7.709, 20.253], [-0.082, 4.891, 20.279]]}}, {"contact_face": "(100)", "contact_strains_percent": [-0.8, -2.2], "area_angstrom2": 64.5, "formula": "Al16As35Ga17Ir29Nb25", "electron_barrier_eV": 1.03, "hole_barrier_eV": 0.71, "interface_energy_J_per_m2": 1.36, "rough_electron_barriers_at_the_semiconductors_upper_and_lower_faces_from_the_field_in_its_middle_eV": [0.88, 1.18], "k_mesh": [6, 2, 1], "largest_force_eV_per_angstrom": 0.086, "relaxation_settled": true, "thickest_mixed_layer_angstrom": 0.9, "contact_atoms": 54, "contact_atoms_over_3.6_angstrom_from_the_semiconductors": 29, "structure_from_the_learned_potential": {"lattice_angstrom": [[4.015, 4.015, 0.0], [-8.029, 8.029, 0.0], [1.86, 1.983, 36.777]], "species": ["Ir", "Ir", "Ir", "Ir", "Ir", "Ir", "Nb", "Nb", "Nb", "Nb", "Nb", "Nb", "Ir", "Ir", "Ir", "Ir", "Ir", "Ir", "As", "Al", "Al", "Nb", "Al", "As", "Al", "As", "As", "As", "As", "Ga", "Ga", "Ga", "Ga", "As", "As", "As", "As", "Al", "Al", "Al", "Al", "As", "As", "As", "As", "Ga", "Ga", "Ga", "Ga", "As", "As", "As", "As", "Al", "Al", "Al", "Al", "As", "As", "As", "As", "Ga", "Ga", "Ga", "Ga", "As", "As", "As", "As", "Al", "Al", "Al", "Al", "As", "As", "As", "As", "Ga", "Ga", "Ga", "As", "Ga", "As", "Ga", "As", "As", "Ir", "Ir", "Ir", "Ir", "Ir", "As", "Nb", "Nb", "Nb", "Nb", "Nb", "Nb", "Ir", "Ir", "Ir", "Ir", "Ir", "Ir", "Nb", "Nb", "Nb", "Nb", "Nb", "Nb", "Ir", "Ir", "Ir", "Ir", "Ir", "Ir", "Nb", "Nb", "Nb", "Nb", "Nb", "Nb"], "cartesian_positions_angstrom": [[0.176, 4.526, -15.122], [-4.548, 5.216, -15.076], [-1.844, 2.507, -15.113], [-2.555, 7.231, -15.07], [-5.28, 9.931, -14.929], [-7.304, 7.928, -14.916], [-0.122, 6.897, -13.768], [-2.117, 4.906, -13.782], [0.378, 2.281, -13.541], [-2.877, 9.512, -13.429], [-4.883, 7.476, -13.437], [2.345, 4.343, -13.308], [-4.31, 5.043, -12.209], [-5.356, 9.889, -12.162], [-2.316, 7.048, -12.191], [-7.322, 7.868, -12.082], [-0.02, 4.778, -12.027], [-2.028, 2.828, -12.006], [-4.211, 8.037, -10.88], [0.454, 2.475, -10.846], [-0.292, 7.033, -10.731], [-2.071, 10.012, -10.547], [-2.297, 5.12, -10.528], [3.173, 3.212, -10.229], [1.772, 5.427, -9.966], [-4.05, 5.835, -8.679], [-0.169, 5.991, -8.474], [-0.177, 1.988, -8.522], [-3.623, 10.07, -8.419], [-3.999, 7.871, -7.198], [-0.039, 8.004, -7.07], [-0.074, 3.946, -7.089], [-7.928, 8.076, -7.042], [-2.046, 8.023, -5.672], [-5.939, 8.037, -5.657], [2.011, 4.012, -5.709], [-2.044, 4.013, -5.642], [-2.007, 6.022, -4.256], [-2.007, 10.037, -4.256], [2.007, 2.007, -4.256], [2.007, 6.022, -4.256], [0.0, 6.022, -2.844], [-4.015, 6.022, -2.844], [-4.015, 10.037, -2.844], [0.0, 2.007, -2.844], [0.0, 8.029, -1.422], [-4.015, 8.029, -1.422], [0.0, 0.0, -1.422], [0.0, 4.015, -1.422], [-2.007, 8.029, 0.0], [-6.022, 8.029, 0.0], [2.007, 4.015, 0.0], [-2.007, 4.015, 0.0], [-2.007, 6.022, 1.411], [-2.007, 10.037, 1.411], [2.007, 2.007, 1.411], [2.007, 6.022, 1.411], [0.0, 6.022, 2.822], [-4.015, 6.022, 2.822], [-4.015, 10.037, 2.822], [0.0, 2.007, 2.822], [0.0, 8.029, 4.245], [-4.015, 8.029, 4.245], [0.0, 0.0, 4.245], [0.0, 4.015, 4.245], [-1.995, 8.028, 5.636], [-6.05, 8.07, 5.686], [2.014, 4.032, 5.695], [-1.998, 3.954, 5.698], [-2.047, 10.034, 7.01], [-1.867, 6.012, 7.007], [1.94, 2.053, 7.118], [2.011, 5.983, 7.212], [-3.963, 6.102, 8.255], [-4.064, 9.97, 8.488], [-0.008, 5.781, 8.607], [0.027, 1.997, 8.674], [-0.013, 8.036, 9.405], [-4.133, 7.938, 9.841], [-3.9, 11.901, 9.912], [-1.943, 7.946, 10.868], [0.066, 2.492, 11.157], [1.988, 4.384, 11.294], [-1.065, 5.662, 11.224], [-5.67, 7.234, 11.66], [-3.044, 4.13, 11.754], [-7.786, 8.232, 12.431], [-5.776, 10.23, 12.674], [-1.798, 2.276, 12.92], [0.122, 4.349, 12.96], [-1.095, 9.104, 12.952], [-2.751, 7.388, 13.493], [-3.42, 9.976, 14.007], [-5.262, 7.792, 14.107], [-2.372, 4.844, 14.179], [-0.214, 6.758, 14.222], [0.396, 2.032, 14.504], [2.348, 4.1, 14.512], [-2.054, 2.548, 15.795], [-0.05, 4.502, 15.826], [-4.805, 5.269, 15.723], [-7.304, 7.769, 15.988], [-5.304, 9.799, 16.022], [-2.753, 7.253, 15.932], [2.315, 4.187, 17.36], [-2.999, 9.5, 17.36], [-0.397, 6.891, 17.232], [0.311, 2.17, 17.372], [-5.004, 7.479, 17.368], [-2.434, 4.901, 17.221], [-2.034, 2.521, 18.738], [-7.35, 7.826, 18.852], [-4.754, 5.223, 18.811], [-0.042, 4.518, 18.746], [-5.348, 9.824, 18.855], [-2.746, 7.235, 18.836], [2.335, 4.162, 20.208], [-3.087, 9.573, 20.396], [-0.358, 6.859, 20.136], [0.339, 2.146, 20.278], [-5.081, 7.559, 20.415], [-2.374, 4.857, 20.147]]}, "structure_relaxed_in_r2scan": {"lattice_angstrom": [[4.015, 4.015, 0.0], [-8.029, 8.029, 0.0], [1.818, 2.032, 36.657]], "species": ["Ir", "Ir", "Ir", "Ir", "Ir", "Ir", "Nb", "Nb", "Nb", "Nb", "Nb", "Nb", "Ir", "Ir", "Ir", "Ir", "Ir", "Ir", "As", "Al", "Al", "Nb", "Al", "As", "Al", "As", "As", "As", "As", "Ga", "Ga", "Ga", "Ga", "As", "As", "As", "As", "Al", "Al", "Al", "Al", "As", "As", "As", "As", "Ga", "Ga", "Ga", "Ga", "As", "As", "As", "As", "Al", "Al", "Al", "Al", "As", "As", "As", "As", "Ga", "Ga", "Ga", "Ga", "As", "As", "As", "As", "Al", "Al", "Al", "Al", "As", "As", "As", "As", "Ga", "Ga", "Ga", "As", "Ga", "As", "Ga", "As", "As", "Ir", "Ir", "Ir", "Ir", "Ir", "As", "Nb", "Nb", "Nb", "Nb", "Nb", "Nb", "Ir", "Ir", "Ir", "Ir", "Ir", "Ir", "Nb", "Nb", "Nb", "Nb", "Nb", "Nb", "Ir", "Ir", "Ir", "Ir", "Ir", "Ir", "Nb", "Nb", "Nb", "Nb", "Nb", "Nb"], "cartesian_positions_angstrom": [[0.273, 4.495, -15.096], [-4.544, 5.3, -15.039], [-1.776, 2.478, -15.096], [-2.557, 7.29, -15.032], [-5.394, 10.086, -14.959], [-7.398, 8.084, -14.938], [-0.098, 6.99, -13.76], [-2.058, 4.968, -13.79], [0.339, 2.382, -13.461], [-2.879, 9.601, -13.372], [-4.888, 7.561, -13.422], [2.351, 4.404, -13.215], [-4.278, 5.126, -12.169], [-5.441, 9.942, -12.139], [-2.323, 7.103, -12.142], [-7.386, 7.964, -12.033], [-0.01, 4.861, -12.011], [-1.978, 2.912, -11.944], [-4.276, 8.063, -10.902], [0.512, 2.577, -10.751], [-0.264, 7.089, -10.749], [-2.065, 10.002, -10.608], [-2.232, 5.169, -10.483], [3.119, 3.297, -10.201], [1.838, 5.555, -9.86], [-4.038, 5.806, -8.702], [-0.204, 5.97, -8.486], [-0.122, 2.011, -8.468], [-3.639, 10.066, -8.438], [-4.002, 7.85, -7.223], [-0.051, 7.989, -7.078], [-0.065, 3.964, -7.052], [-7.926, 8.045, -7.028], [-2.054, 8.022, -5.677], [-5.931, 8.034, -5.656], [2.017, 4.015, -5.697], [-2.054, 4.017, -5.641], [-2.007, 6.022, -4.256], [-2.007, 10.037, -4.256], [2.007, 2.007, -4.256], [2.007, 6.022, -4.256], [0.0, 6.022, -2.844], [-4.015, 6.022, -2.844], [-4.015, 10.037, -2.844], [0.0, 2.007, -2.844], [0.0, 8.029, -1.422], [-4.015, 8.029, -1.422], [0.0, 0.0, -1.422], [0.0, 4.015, -1.422], [-2.007, 8.029, 0.0], [-6.022, 8.029, 0.0], [2.007, 4.015, 0.0], [-2.007, 4.015, 0.0], [-2.007, 6.022, 1.411], [-2.007, 10.037, 1.411], [2.007, 2.007, 1.411], [2.007, 6.022, 1.411], [0.0, 6.022, 2.822], [-4.015, 6.022, 2.822], [-4.015, 10.037, 2.822], [0.0, 2.007, 2.822], [0.0, 8.029, 4.245], [-4.015, 8.029, 4.245], [0.0, 0.0, 4.245], [0.0, 4.015, 4.245], [-1.998, 8.033, 5.623], [-6.05, 8.074, 5.678], [2.016, 4.032, 5.685], [-1.999, 3.952, 5.688], [-2.045, 10.037, 7.006], [-1.862, 6.018, 6.992], [1.933, 2.055, 7.125], [2.028, 5.978, 7.204], [-3.959, 6.119, 8.24], [-4.064, 9.988, 8.468], [0.001, 5.753, 8.564], [0.033, 2.025, 8.712], [-0.019, 8.017, 9.322], [-4.172, 7.971, 9.827], [-3.912, 11.911, 9.92], [-1.958, 7.934, 10.767], [0.096, 2.519, 11.214], [1.98, 4.404, 11.247], [-1.162, 5.653, 11.202], [-5.824, 7.201, 11.507], [-3.078, 4.11, 11.683], [-7.836, 8.297, 12.507], [-5.813, 10.311, 12.791], [-1.821, 2.315, 12.848], [0.109, 4.439, 12.933], [-1.14, 9.103, 12.81], [-2.795, 7.339, 13.417], [-3.374, 9.961, 13.915], [-5.302, 7.863, 13.925], [-2.351, 4.831, 14.18], [-0.26, 6.843, 14.247], [0.252, 2.221, 14.543], [2.265, 4.244, 14.563], [-2.118, 2.652, 15.823], [-0.093, 4.617, 15.828], [-4.9, 5.43, 15.63], [-7.3, 7.837, 15.794], [-5.313, 9.846, 15.821], [-2.815, 7.363, 15.83], [2.316, 4.241, 17.261], [-3.048, 9.599, 17.208], [-0.479, 7.028, 17.249], [0.304, 2.243, 17.273], [-5.054, 7.59, 17.214], [-2.517, 5.032, 17.24], [-2.084, 2.611, 18.656], [-7.314, 7.849, 18.76], [-4.891, 5.42, 18.763], [-0.084, 4.623, 18.647], [-5.309, 9.85, 18.768], [-2.893, 7.443, 18.802], [2.284, 4.262, 19.972], [-3.154, 9.725, 20.435], [-0.412, 6.944, 20.073], [0.294, 2.252, 20.011], [-5.15, 7.699, 20.462], [-2.423, 4.959, 20.08]]}}], "notes_on_the_results": {"notes": ["in cells 1 and 2 the two interfaces together are rich in the semiconductor's anions, as the search could choose among a face's endings and add atoms; a real contact with fewer to draw on could have another barrier", "the search could add or remove atoms at the chemical potentials given, as if from a reservoir, and the interface energy includes what that gained; had the two crystals been their only source, with pure elements left over or the alloy's proportions shifted, the same cells would give 1.53 J/m², or less if those elements reacted in turn", "along (001) this ordered alloy is a stack of pure planes, and the search tried only three of each face's four endings, so which parent compound's layer meets the contact, and a surplus of up to a plane, may come from that limit or from only a slight preference"]}, "run_times": ["structure search with the learned potential PET-MAD, 6 runs (122 to 155 atoms): 544 to 963 s each on 16 vCPUs (AMD EPYC).", "r²SCAN relaxation in our DFT code, 4 runs (122 to 155 atoms): 234 to 549 s each on 16 vCPUs (AMD EPYC, Intel Xeon).", "r²SCAN single point in our DFT code (124 atoms): 1,177 s on 16 vCPUs (Intel Xeon).", "r²SCAN single point in our DFT code, 2 runs (122 to 124 atoms): 145 to 221 s each on 16 vCPUs (AMD EPYC).", "r²SCAN single point in our DFT code (155 atoms): 176 s on 60 vCPUs (AMD EPYC)."]}